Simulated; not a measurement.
{"formula": "TlNBr", "space_group": "P2_1/c", "property": "band gap", "method": {"name": "HSE06, without phonons or spin–orbit coupling, but for the values that name the coupling", "program": "dft", "known_error": "In our tests on ten halides of Tl or Pb, HSE06 without spin–orbit coupling missed the measured gap by 0.3 eV on average, either way."}, "notes": ["HSE06's band edges were sought on its k-mesh, at points where the ground state's bands lie at or near their edges, and where its own levels pointed to a narrower gap. So a place that symmetry doesn't fix is usually taken from those bands, and is only rough.", "The change that spin–orbit coupling makes to the gap is from HSE06 made self-consistent with it.", "In our tests on five halides of Tl or Pb, HSE06's gap with the coupling was 0.4 to 1.0 eV narrower than the measured one.", "Coordinates of k are in the reciprocal axes of the conventional cell."], "caution": "The crystal's structure or ground state is in some doubt; see the notes after the results.", "values": {"band_gap_eV": 3.74, "gap_type": "indirect", "valence_top_at": "near k = (0.25, 0, −0.08)", "conduction_bottom_at": "near k = (0.44, 0.46, −0.07)", "least_direct_gap_eV": 3.8, "least_direct_gap_at": "near k = (0.5, 0, 0.14)", "band_gap_with_spin_orbit_eV": 3.48, "least_direct_gap_with_spin_orbit_eV": 3.53}, "structure": {"cell": {"a": 9.826, "b": 4.48, "c": 9.258, "beta": 75.24}, "sites": [["Tl", "4e", 0.1895, 0.2508, 0.3242], ["N", "4e", 0.5056, 0.0486, 0.9446], ["Br", "4e", 0.1338, 0.7479, 0.0888]], "relaxed_in": "r²SCAN+rVV10", "starting_structure": "a calculated one from the Alexandria database"}, "ground_state": {"method": "r²SCAN+rVV10", "program": "dft", "energy_above_hull_meV_per_atom": 60, "band_gap_eV": 3.21, "band_gap_with_spin_orbit_eV": 2.99, "magnetic_order": "none"}, "notes_on_the_results": {"notes": ["The remaining notes are on the crystal's structure and ground state.", "The crystal's relaxation moved far from the starting structure."]}, "run_times": {"this_property": ["HSE06 single point with band energies, 2 runs (12 atoms): 20 s (12 k-points, bands at 5 k-points) and 34 s (18 k-points, bands at 12 k-points) on 16 vCPUs (Intel Xeon).", "HSE06+SOC single point with band energies (12 atoms, 12 k-points, bands at 5 k-points): 2.9 min on 16 vCPUs (Intel Xeon).", "Together these used 61 vCPU-minutes."]}}